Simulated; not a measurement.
{"formula": "Cs2SeBr6", "space_group": "Fm-3m", "property": "electric field gradients and quadrupole couplings", "method": {"name": "r²SCAN+rVV10", "program": "dft", "known_error": "In our tests on 74 crystals, 83 quadrupole couplings of various elements lay typically 10% from the measured ones, and within 25% four times in five, though small ones can be far off."}, "notes": ["The gradients are for atoms at rest. Vzz is the tensor's principal value of largest size. A coupling is the size of eQVzz/h, for the isotope's tabulated quadrupole moment Q (Stone, IAEA, INDC(NDS)-0833, 2021).", "The remaining notes are on the crystal's structure and ground state.", "The gap of a halide in r²SCAN+rVV10 is typically 25 to 35% too narrow, by our tests."], "structure": {"cell": {"a": 10.679}, "sites": [["Cs", "8c", 0.25, 0.25, 0.25], ["Se", "4a", 0, 0, 0], ["Br", "24e", 0.2426, 0, 0]], "relaxed_in": "r²SCAN+rVV10", "starting_structure": "a calculated one, made by putting other elements into a structure from the Materials Project or the Crystallography Open Database and relaxing it with the learned potential PET-OMat"}, "values": {"sites": {"Cs": {"Vzz_1e21_V_per_m2": 0.0}, "Se": {"Vzz_1e21_V_per_m2": 0.0}, "Br": {"Vzz_1e21_V_per_m2": 47.9, "asymmetry": 0.0, "Vzz_axis": "along ⟨100⟩ (towards a neighbouring Se)", "isotope": "79Br", "quadrupole_coupling_size_MHz": 357, "highest_NQR_line_MHz": 179}}}, "ground_state": {"method": "r²SCAN+rVV10", "program": "dft", "energy_above_hull_meV_per_atom": 0, "magnetic_order": "none"}, "notes_on_the_results": {"notes": ["Among the atoms of Br, Vzz lies along 3 different directions.", "By Löwdin's projections, Br's p orbital along the axis of Vzz holds 1.48 electrons, and the two across it 1.88 each on average. These counts move charge from anions to cations, so they compare only between sites with like neighbours, and to about 0.03 electron. In our tests such counts followed large changes of a gradient, but not always those of about 10%."]}, "run_times": {"this_property": ["r²SCAN+rVV10 single point with electric field gradients (9 atoms, 5×5×5 k-mesh): 19 s on 4 vCPUs (Intel Xeon).", "r²SCAN+rVV10 single point (9 atoms, 5×5×5 k-mesh): 20 s on 4 vCPUs (Intel Xeon).", "Together these used 2.6 vCPU-minutes."]}}